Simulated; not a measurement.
{"formula": "Hf2Si", "space_group": "I4/mcm", "property": "pair of antisites", "of": {"defect": "Hf and Si on each other's sites", "charge": 0}, "method": {"name": "r²SCAN supercell, relaxed in a fixed cell", "program": "dft", "known_error": "It wasn't checked against measurement; in seven tests a larger cell changed it by up to 0.34 eV, and may change it by more where the two atoms aren't neighbours or leave their sites."}, "notes": ["Two nearby atoms of unlike elements, from among Hf and Si, were exchanged in a supercell of 48 atoms that repeats every 10.3 Å, and all atoms were relaxed in the fixed cell.", "The values leave out spin–orbit coupling."], "values": {"energy_to_exchange_two_nearby_atoms_eV": 4.97}, "structure": {"cell": {"a": 6.556, "c": 5.172}, "sites": [["Hf", "8h", 0.1568, 0.6568, 0], ["Si", "4a", 0, 0, 0.25]], "relaxed_in": "r²SCAN", "starting_structure": "a calculated one from the Materials Project"}, "ground_state": {"method": "r²SCAN", "program": "dft", "energy_above_hull_meV_per_atom": 0, "magnetic_order": "none"}, "notes_on_the_results": {"notes": ["The pair is Hf–Si (2.79 Å), whose exchange takes 4.97 eV.", "The mean distance to the atoms that were nearest to each site goes from 2.90 to 2.95 Å with Si on Hf's site (4 Hf and 3 Si, which end at 2.40 to 3.85 Å) and from 2.75 to 3.00 Å with Hf on Si's site (3 Si and 7 Hf, which end at 2.54 to 3.54 Å). The distances that shorten by 0.4 Å or more, to under 3.6 Å, are 1 Hf–Si from 3.30 to 2.70 Å and 1 Hf–Si from 3.50 to 2.86 Å. Besides, 1 Si and 1 Hf move by 0.8 to 1.0 Å.", "A learned potential (PET-OMat) gave DFT its first guess, and found no other low minimum by pushing the atoms around this pair, leaving aside any in which it goes back."]}, "run_times": {"this_property": ["The learned potential PET-OMat, relaxations of a supercell with an antisite pair (48 atoms, 1 defect position): 22 s on 16 vCPUs (AMD EPYC).", "r²SCAN relaxation in a fixed cell, 2 runs (48 atoms, 3×3×3 k-mesh): 82 s (4 steps) and 2.0 min (5 steps) on 16 vCPUs (AMD EPYC).", "r²SCAN single point, 2 runs (6 atoms): 6 s (6×6×6 k-mesh) and 17 s (1,536 k-points) on 4 vCPUs (AMD EPYC).", "r²SCAN single point (48 atoms, 192 k-points): 6.9 min on 16 vCPUs (AMD EPYC).", "Together these used 2.9 vCPU-hours.", "Its runs, timed or not, include those on the perfect crystal."]}}